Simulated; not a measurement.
{"formula": "Ti2InC", "space_group": "P6_3/mmc", "property": "relaxed structure and ground state", "method": {"name": "BEEF-vdW", "program": "VASP 6.6.1", "in_general": "The crystal is relaxed with density functional theory in VASP, a plane-wave PAW code, using BEEF-vdW, a nonlocal van der Waals functional that was trained on molecules, solids and surfaces, with spin. DFT starts from a learned potential's guess (PET-MAD or PET-OMat) where that lies near the starting structure, and from the starting structure too where the guess goes far. A few collinear magnetic orders are tried wherever a moment survives, and the relaxation keeps the starting symmetry unless such an order lowers it. All this is at 0 K, for perfectly ordered crystals, without zero-point energy, spin–orbit coupling or a Hubbard U. VASP gives the energies, forces and stresses, and our own optimiser moves the atoms and the cell, with the stress corrected for the finite cutoff."}, "structure": {"cell": {"a": 3.147, "c": 14.225}, "sites": [["Ti", "4f", "1/3", "2/3", 0.5781], ["In", "2c", "1/3", "2/3", 0.25], ["C", "2a", 0, 0, 0]], "relaxed_in": "BEEF-vdW", "starting_structure": "a calculated one from the Materials Project", "before_relaxation": {"space_group": "P6_3/mmc", "cell": {"a": 3.136, "c": 14.131}, "sites": [["Ti", "4f", "1/3", "2/3", 0.5788], ["In", "2c", "1/3", "2/3", 0.25], ["C", "2a", 0, 0, 0]]}}, "values": {"volume_Å3_per_atom": 15.25, "density_g_per_cm3": 6.06, "formation_energy_eV_per_atom": -0.642, "band_gap_eV": 0.0, "magnetic_order": "none"}, "notes_on_the_results": {"notes": ["Relaxed Ti₂InC: space group P6_3/mmc, 8 atoms in the primitive cell, 15.25 Å³ per atom, 6.06 g/cm³", "Neighbours: Ti has 3 C at 2.13 Å, 9 Ti (3 at 2.87 and 6 at 3.15 Å) and 3 In at 3.05 Å. In has 6 Ti at 3.05 Å and 6 In at 3.15 Å [anticuboctahedron]. C has 6 Ti at 2.13 Å [CTi₆ octahedron, angles 85 to 95°].", "Formation energy: −0.642 eV per atom, from hcp Ti (space group P6_3/mmc), tetragonal In (space group I4/mmm) and graphite (space group P6_3/mmc).", "Magnetism: no moments. No lower state came from starting with parallel spins.", "Band gap (BEEF-vdW): none, so it is a metal. The density of states at the Fermi level, averaged over about 0.1 eV, is 0.30 per eV per atom."]}, "run_times": {"this_calculation": ["VASP, BEEF-vdW single point, 4 runs (8 atoms): from 47 s (72 k-points, spin-polarised, light settings) to 2.7 min (507 k-points) on 16 vCPUs, summing to 6.0 min.", "The learned potential PET-OMat, finite-difference Hessian to precondition DFT's relaxation (8 atoms): 9 s on 4 vCPUs (AMD EPYC).", "VASP, BEEF-vdW relaxation (8 atoms, 300 k-points, 4 steps): 3.2 min on 16 vCPUs (Intel Xeon).", "VASP, BEEF-vdW single point with band energies (8 atoms, 441 k-points, bands at 114 k-points): 4.3 min on 16 vCPUs (AMD EPYC).", "Together these used 3.6 vCPU-hours."]}}